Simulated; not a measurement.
{"formula": "C13H13BrN2O5", "space_group": "P2_1", "property": "spin–orbit splittings at the band edges", "method": {"name": "r²SCAN with spin–orbit coupling", "program": "dft", "known_error": "In our tests on 11 semiconductors with no atom heavier than tellurium, r²SCAN's split-off energies were typically 5% under the measured ones (in Carrier and Wei, arXiv:cond-mat/0403409), while its gaps are usually too narrow, and its spin splittings have had only one test against measurement (Sakano et al., arXiv:1205.3005)."}, "notes": ["The bands, and so the gap, were made self-consistent with spin–orbit coupling, with no atom moved.", "Coordinates of k are in the reciprocal axes of the conventional cell.", "The remaining notes are on the crystal's structure and ground state.", "In a crystal of molecules, the gap in r²SCAN+rVV10 was typically 35 to 45% narrower than by G₀W₀ in our tests."], "caution": "The crystal's structure or ground state is in some doubt; see the notes after the results.", "structure": {"cell": {"a": 5.346, "b": 17.015, "c": 7.327, "beta": 93.42}, "sites": [["C", "2a", 0.0029, 0, 0.2373], ["C", "2a", 0.0124, 0.447, 0.4375], ["C", "2a", 0.0543, 0.6604, 0.1236], ["C", "2a", 0.0364, 0.0959, 0.9752], ["C", "2a", 0.0261, 0.4239, 0.873], ["C", "2a", 0.082, 0.5719, 0.8697], ["C", "2a", 0.1156, 0.4968, 0.5811], ["C", "2a", 0.2604, 0.7028, 0.0727], ["C", "2a", 0.2868, 0.6152, 0.8188], ["C", "2a", 0.3131, 0.8572, 0.6491], ["C", "2a", 0.3161, 0.544, 0.5454], ["C", "2a", 0.378, 0.6794, 0.9182], ["C", "2a", 0.5086, 0.8111, 0.5549], ["H", "2a", 0.0472, 0.8737, 0.2052], ["H", "2a", 0.066, 0.9268, -0.0018], ["H", "2a", 0.1815, 0.8195, 0.7167], ["H", "2a", 0.1955, 0.0627, 0.9317], ["H", "2a", 0.2066, 0.0042, 0.2631], ["H", "2a", 0.3307, 0.753, 0.1504], ["H", "2a", 0.357, 0.5131, 0.2864], ["H", "2a", 0.3966, 0.8977, 0.7509], ["H", "2a", 0.4239, 0.7624, 0.4765], ["H", "2a", 0.3519, 0.2879, 0.3445], ["H", "2a", 0.3942, 0.3492, 0.5375], ["H", "2a", 0.4438, 0.0894, 0.6294], ["H", "2a", 0.5409, 0.7106, 0.8759], ["O", "2a", 0.0834, 0.4426, 0.2804], ["O", "2a", 0.1785, 0.9026, 0.5087], ["O", "2a", 0.4163, 0.5965, 0.6674], ["O", "2a", 0.3283, 0.3344, 0.9769], ["O", "2a", 0.4529, 0.4533, 0.9338], ["N", "2a", 0.2902, 0.4025, 0.9309], ["N", "2a", 0.4389, 0.5443, 0.3919], ["Br", "2a", 0.0998, 0.1922, 0.6607]], "relaxed_in": "r²SCAN+rVV10", "starting_structure": "a measured one from the Crystallography Open Database"}, "values": {"r²SCAN_gap_without_the_coupling_eV": 2.3, "r²SCAN_gap_with_the_coupling_eV": 2.3, "valence_top_at": "zone-boundary point k = (0.5, 0, 0)", "conduction_bottom_at": "Γ", "valence_spin_splitting_meV": 0, "valence_spin_splitting_coefficient_α_eV_Å": "under 0.05", "conduction_spin_splitting_meV": 0, "conduction_spin_splitting_coefficient_α_eV_Å": "under 0.05"}, "ground_state": {"method": "r²SCAN+rVV10", "program": "dft", "energy_above_hull_meV_per_atom": 341, "magnetic_order": "none"}, "notes_on_the_results": {"notes": ["Without the coupling, neither edge is a threefold level that lies clear of the other bands, so no split-off energy is given.", "Spins at the valence edge: the band's two branches lie within 1 meV of each other. Near the zone-boundary point k = (0.5, 0, 0) they have no splitting that is linear in k, or one with a coefficient under 0.05 eV Å. The fit gives about 0.008, which is too small to be resolved here.", "Spins at the conduction edge: the band's two branches lie within 1 meV of each other. Near Γ they have no splitting that is linear in k, or one with a coefficient under 0.05 eV Å.", "The remaining notes are on the crystal's structure and ground state.", "The crystal's relaxation moved far from the starting structure.", "Its volume ends 7% smaller than in the measured structure from which it began. The calculation leaves out thermal and zero-point expansion."]}, "run_times": {"this_property": ["r²SCAN single point, 2 runs (68 atoms): 9 s (16 k-points) and 25 s (72 k-points) on 16 vCPUs (AMD EPYC).", "r²SCAN single point with band energies, 2 runs (68 atoms, 16 k-points): 16 s (bands at 22 k-points) and 25 s (bands at 45 k-points) on 16 vCPUs (AMD EPYC).", "r²SCAN+SOC single point with band energies (68 atoms, 16 k-points, with a search for the band edges over many further k-points): 2.4 min on 16 vCPUs (AMD EPYC).", "Together these used 58 vCPU-minutes."]}}